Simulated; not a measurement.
{"formula": "Sr2CoSi2O7", "space_group": "P-42_1m", "property": "effective masses", "method": {"name": "r²SCAN+U without spin–orbit coupling or phonons, as the bare bands' conductivity masses, averaged over each edge's carriers at 300 K", "program": "The DFT code and BoltzTraP2 26.3.1"}, "notes": ["A carrier's mass is the harmonic mean over directions.", "The distance to the next band is the least at one k-point, among the states within 0.1 eV of the edge.", "The moments are held in their order, which a real crystal may have lost at 300 K. Another order, even of nearly the same energy, can halve or double a heavy mass.", "Values are capped at 50 mₑ. A heavier mass is only rough, and the interpolation's noise can make it far too light.", "These masses can depend strongly on the U, and with the same U two codes differed by a quarter in one of our tests. Real carriers in such a crystal may hop as small polarons, which are left out.", "The remaining notes are on the crystal's structure and ground state.", "In our tests on oxides, the gap in r²SCAN with a U missed measured ones by 0.5 eV on average, and was about as often too wide as too narrow.", "r²SCAN+U can choose the wrong magnetic order, or give one to a crystal that really has none."], "caution": "Some of these results are doubtful; see the notes after them.", "values": {"electron_mass_mₑ": 0.47, "electron_masses_by_direction_mₑ": {"in the ab plane": 0.45, "along c": 0.5}, "electron_density_of_states_mass_mₑ": 0.46, "effective_density_of_conduction_states_at_300_K_per_cm3": 7.8e+18, "conduction_bottom_at": "Γ", "distance_to_the_next_conduction_band_of_its_spin_eV": 0.38, "hole_mass_mₑ": 19, "hole_masses_by_direction_mₑ": {"in the ab plane": 14, "along c": "over 50"}, "hole_density_of_states_mass_mₑ": 13, "effective_density_of_valence_states_at_300_K_per_cm3": 1.1e+21, "valence_top_at": "M", "distance_to_the_next_valence_band_of_its_spin_eV": 0.32}, "structure": {"cell": {"a": 8.036, "c": 5.165}, "sites": [["Sr", "4e", 0.1658, 0.6658, 0.4934], ["Co", "2a", 0, 0, 0], ["Si", "4e", 0.3618, 0.8618, 0.0548], ["O", "2c", 0, 0.5, 0.8381], ["O", "4e", 0.3602, 0.8602, 0.7449], ["O", "8f", 0.0795, 0.1917, 0.7991]], "relaxed_in": "r²SCAN+U (U = 2.3 eV on Co)", "starting_structure": "a calculated one from the Materials Project"}, "ground_state": {"method": "r²SCAN+U", "program": "dft", "energy_above_hull_meV_per_atom": 0, "magnetic_order": "antiferromagnetic"}, "notes_on_the_results": {"notes": ["Holes, whose edge lies at M: 13.9 mₑ in the ab plane and 64 along c, with a harmonic mean of 18.8. Their density-of-states mass, with all bands and valleys, is 12.6 mₑ. At the edge's own wavevector, the next band of its spin lies 0.43 eV lower. Among the states within 0.1 eV of the edge, that vertical distance falls to about 0.32 eV."], "on_the_method": {"known_error": "We have no test on magnets or on bands as narrow as its holes', whose masses depend strongly on the functional and the U, and whose real carriers often hop as small polarons."}}, "run_times": {"this_property": ["r²SCAN+U single point with band energies, 6 runs (24 atoms, 175 k-points, spin-polarised): from 33 s (bands at 21 k-points) to 1.8 min (bands at 320 k-points) on 16 vCPUs (AMD EPYC), summing to 6.9 min.", "BoltzTraP2, band interpolation and Boltzmann transport (24 atoms, 10 bands, 204 irreducible k-points): 9 s on 4 vCPUs (AMD EPYC).", "Together these used 1.9 vCPU-hours."]}}